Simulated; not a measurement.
{"formula": "AgVO3", "space_group": "Cm", "property": "point defect", "of": {"defect": "Ag vacancy", "site": ["Ag", "2a", 0.2973, 0, 0.9079]}, "method": {"name": "r²SCAN supercell at one k-point, searched from several starting structures in PBEsol, corrected for its size, and set against HSE06's band edges", "program": "VASP 6.6.1, with our DFT code for the band edges and the permittivity, and pydefect 0.10.1 for the correction", "known_error": "This sort of defect wasn't checked systematically, but donors' levels deeper than 0.1 eV were 0.4 eV from measured ones on average, and anion vacancies' 0.6 eV, and localised holes were up to 0.8 eV too deep; formation energies were 0.5 eV off for Schottky and Frenkel pairs, nearly all in halides, and a like calculation of neutral oxygen vacancies was 0.8 eV off."}, "notes": ["Only the nearest neighbours are listed, so longer bonds may be left out. In such a compound of V, HSE06's gap may be too wide as well as too narrow, and the levels' depths err with it. The edges' error also passes into the formation energies of charged states, and of those with a shallow or localised carrier.", "The remaining notes are on the crystal's structure and ground state.", "r²SCAN puts Cu's and Ag's filled d levels too high, so such a compound's gap is typically 0.8 to 1.5 eV too narrow, and can close."], "caution": "Some of these results are doubtful; see the notes after them.", "values": {"host_band_gap_eV": 2.85, "stable_charges": [0, -1], "further_charges_may_be_stable": true, "transition_levels": [{"charges": "0/-1", "above_valence_band_eV": 0.56, "below_conduction_band_eV": 2.3, "kind": "hole localised at the defect"}], "formation_energy_with_fermi_level_at_valence_band_top_eV": {"+1": 1.98, "0": 1.52, "-1": 2.07}, "formation_energy_with_fermi_level_in_mid_gap_eV": 0.65, "growth_for_these_energies": {"chemical_potentials_from_elements_at_0_K_eV": {"Ag": 0.0}, "in_equilibrium_with": ["elemental Ag", "solid AgV₃O₈ from the Materials Project"]}, "unpaired_electrons": {"0": 1, "-1": 0}, "capture_of_a_carrier": {"charge_before": 0, "captures": "electron", "zero_phonon_line_eV": 2.3, "relaxation_energy_eV": 0.44, "mean_phonon_energy_meV": 63, "huang_rhys_factor": 6.9, "classical_barrier_to_nonradiative_capture_eV": 1.97, "emission_peak_if_radiative_eV": 1.86, "emission_width_at_300_K_eV": 0.43}}, "structure": {"cell": {"a": 18.106, "b": 3.553, "c": 8.012, "beta": 104.64}, "sites": [["Ag", "2a", 0, 0, 0], ["Ag", "2a", 0.0988, 0, 0.7311], ["Ag", "2a", 0.2973, 0, 0.9079], ["Ag", "2a", 0.5508, 0, 0.3697], ["V", "2a", 0.2294, 0, 0.4303], ["V", "2a", 0.4205, 0, 0.6383], ["V", "2a", 0.6772, 0, 0.0944], ["V", "2a", 0.8719, 0, 0.3021], ["O", "2a", 0.1428, 0, 0.4645], ["O", "2a", 0.2005, 0, 0.1529], ["O", "2a", 0.2894, 0, 0.6247], ["O", "2a", 0.3601, 0, 0.3651], ["O", "2a", 0.4279, 0, 0.8517], ["O", "2a", 0.5129, 0, 0.6302], ["O", "2a", 0.5852, 0, 0.104], ["O", "2a", 0.6712, 0, 0.8814], ["O", "2a", 0.7389, 0, 0.3607], ["O", "2a", 0.8126, 0, 0.1024], ["O", "2a", 0.8989, 0, 0.575], ["O", "2a", 0.9587, 0, 0.27]], "relaxed_in": "r²SCAN", "starting_structure": "a calculated one from the Materials Project"}, "ground_state": {"method": "r²SCAN", "program": "our DFT code", "energy_above_hull_meV_per_atom": 0, "magnetic_order": "none"}, "notes_on_the_results": {"notes": ["Charges from +1 to −1 were calculated, in a supercell of 80 atoms whose images lie 10.5 Å apart. There, at one mean-value k-point, away from Γ, VASP relaxed 13 defect structures with PBEsol, and then, with r²SCAN, the best at each charge that the defect held. A relaxation stops, often at its first step in the second functional, once it is predicted to gain under 4 meV more in the first or 8 meV in the second, and that gain is counted. One that runs out of steps may have up to 50 meV left. The size correction (after Kumagai and Oba) uses a static permittivity of 11 to 22 by axis. Of three sites it is on the one that is lowest at a charge of −1, by 0.01 and 0.03 eV in PBEsol. Its other charges were started only there, and on another site its levels may differ. Of the four sites that Ag has, only three were calculated.", "Aligned by the mean electrostatic potential, HSE06's valence-band top lies 0.70 eV below r²SCAN's, and its conduction-band bottom 0.45 eV above r²SCAN's, whose gap is 1.70 eV with the supercell's settings. Unless it is said below, a deep level stays put while those edges move, so its depth changes by that edge's shift.", "At the level (0/−1) the hole is localised on a single Ag (one with 6 O neighbours). Its energy is taken from the orbital that it empties, in the distorted cell with that orbital filled, since r²SCAN would spread it out, and moves with the valence-band top from r²SCAN to HSE06. It isn't known whether the defect can turn positive, since no starting structure put a second hole into the first one's distortion.", "At a charge of −1, its 4 nearest O (at first 2.24 to 2.52 Å away) move about 0.1 Å outwards. At a charge of 0 the defect has the localised hole. 52% of its orbital is on one Ag, with 8% on one O nearby. The Ag's 6 bonds to O, of 2.33 to 2.45 Å, shorten by between 0.01 and 0.19 Å.", "At a charge of +1 it or the atoms near it can rearrange, but the best such structure that was found misses being stable by 0.47 eV where it comes nearest: one O atom nearby moves 1.3 Å towards the site, and then has 1 O at 1.40 Å.", "By these energies the crystal can't form from O₂ at 1000 K and 1 bar (−1.10 eV for O), so the growth that needs the least of that gas is taken, whether or not it is the best.", "At a charge of 0 the defect can capture an electron from the conduction-band bottom, which frees 2.30 eV. The atoms then move, by 2.4 amu^½ Å in mass-weighted distance, and give 0.44 eV to phonons, so the emission peaks at 1.86 eV. Of that relaxation, 0.16 eV is the correction for the cell's size, mostly for the ions' polarisation beyond it. The motion and its forces are only those within the cell. By the forces that set off that motion, the phonons' mean energy is 63 meV, and so the Huang–Rhys factor is 6.9. That makes the band 0.39 eV wide at half its height in the cold, and 0.43 eV at 300 K. The two states' parabolas cross 2.0 eV up, which is the classical barrier to capture without light. Any error in HSE06's gap passes into these energies. Stiff modes rule the phonons' mean energy, so the Huang–Rhys factor is a lower bound. In our tests in GaN, this method's emission peaks were 0.15 to 0.9 eV too low.", "By this method a hole also traps itself in the perfect crystal, by perhaps 0.25 eV, so no more than the rest of its depth binds it to the defect.", "With the Fermi level less than 0.78 eV below the conduction-band bottom its energy is below zero, so it would form until it had pushed the Fermi level back."]}, "run_times": {"this_property": ["Our DFT code, r²SCAN single point (20 atoms, 60 k-points): 25 s on 4 vCPUs (AMD EPYC).", "Our DFT code, HSE06 single point with band energies (20 atoms, 60 k-points, bands at 4 k-points): 3.6 min on 16 vCPUs (AMD EPYC).", "Our DFT code, r²SCAN single point with band energies (20 atoms, 96 k-points, bands at 4 k-points): 27 s on 4 vCPUs (AMD EPYC).", "Our DFT code, r²SCAN DFPT Γ-point phonons, permittivity and Born charges with their ground state (20 atoms, 80 k-points, further k-points of its own for the field's response): 7 s on one H100 GPU.", "pydefect, finite-size charge corrections, 16 runs: 2 to 3 s each on 4 vCPUs, summing to 37 s.", "Its runs, timed or not, include those on the perfect crystal, and any on an element, but not those behind its hull of competing phases."]}}